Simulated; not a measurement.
{"fragment": "Ir(cod)Cp", "formula": "IrC13H17", "covered_by": "O*, 12 in the cell, or 7.4 a nm²", "abbreviations": {"cod": "1,5-cyclooctadiene, C8H12", "Cp": "cyclopentadienyl, C5H5"}, "face": "Ir(111)", "about": "Part of a network of reactions for the thermal atomic layer deposition of Ir on itself. The slab was cut from the crystal at rev-vdW-DF2's lattice (a = 3.859 Å), and is 11.1 Å thick, with its lowest 67% of atoms held. In rev-vdW-DF2's tests of this slab with Cl, CO and an adatom, a finer k-mesh than the energies' moved an energy of adsorption by up to 0.02 eV (1.0%), a wider cell (where the site was the same) by 0.05 eV (2.3%), and more held layers by 0.06 eV (2.9%), where the percentages are of those energies' mean size.", "method": "Plane-wave PAW DFT in our DFT code. rev-vdW-DF2 made the structures and vibrations, from starts that learned potentials proposed, and r²SCAN+rVV10, optB88-vdW and RPBE are single points on those structures. optB88-vdW is close kin to rev-vdW-DF2, so their agreement shows little. RPBE has no dispersion, so it binds large fragments too weakly, to the slab and to each other. A star marks what is adsorbed. Energies are electronic, with no zero-point energy unless they say so. PET-MAD ran with D3 dispersion. The slab is Ir150, with its lowest 100 atoms held, in a cell of 1.61 nm² by 32.5 Å, with a dipole correction. Its k-mesh is 2×2 shifted for structures and 3×3 shifted for energies, which are extrapolated from a Gaussian smearing of 0.2 eV. Each energy had a search for lower electronic states. rev-vdW-DF2's also tested for a magnet, and the other methods have spin only where it found one. In a bond or a structure the slab's atoms are marked (s) and the layer's (l), and z is from the slab's highest atom under the layer alone. Atoms count as bonded within 1.22 times the sum of their covalent radii plus 0.1 Å, and hollows of different stacking aren't told apart. Wavenumbers are with the slab held still, so by the reduced mass the stretch of a bond to one of its atoms is too low, by up to about half where that atom is much the lighter. The layer is held still too, so the stretch of a heavy atom's bond to one of its light atoms can be several times too low. The layer's copies are spectators, and whatever the equation names is added to them. Every structure has that same count, which stay whole on the slab but are arranged anew, and its energy is taken against the layer alone, as its own search arranged it, which needn't be the lowest way. What is added can squeeze the spectators into the rest of a small cell, which can cost more than on a wide face at this coverage. Only a metal atom that is added, bare or in a complex, may bond to spectators, and not if one of its ligands is their like. Any other bond to one counts as another species, and so as another step. Whether such a layer would form, or last at a process's temperature, isn't tested here.", "the_layer_alone_in_rev-vdW-DF2": {"copies_by_their_bonds": {"O to 3 Ir": 12}}, "known_errors": ["Against 9 binding energies of H, O and small molecules on Ru, Rh and Ir, derived from measurements, the mean absolute error was 0.33 eV (29% of the mean size) in rev-vdW-DF2, 0.49 (43%) in r²SCAN+rVV10, 0.33 (29%) in optB88-vdW and 0.29 (25%) in RPBE. In rev-vdW-DF2, all of them were too strong. RPBE's error is mostly that of NH₃ and two alkanes, which it binds too weakly or not at all. In rev-vdW-DF2, 7 differences between them of over 0.2 eV (0.61 on average) were 25% off, and 100% had the right sign. So rev-vdW-DF2 missed our pass mark (0.2 eV and 25%, with differences under 50% off and 85% right in sign). Trends between faces are barely tested. No measured case had a halogen, a precursor or a large ligand, or was on Mo or a compound.", "In all 26 whole reactions that were checked against tabulated enthalpies (of metal halides, carbonyls and RuO₄), all four methods put the way from the gaseous precursor to the film too far uphill, by a mean 1.6 to 1.9 eV a molecule (47% to 57% of the mean size). Their spread doesn't show this error, and how it's shared among the steps is unknown.", "That check is of clean faces. Among spectators only two values were checked, water's binding among O on Ru and CO's barrier to burning among O on Rh (with 0.44 of a layer, against the measured 0.5), and the mean absolute error was 0.18 eV (20% of the mean size) in rev-vdW-DF2, 0.33 (37%) in r²SCAN+rVV10, 0.18 (21%) in optB88-vdW and 0.27 (30%) in RPBE. These are too few for a pass.", "A lower arrangement may exist. A fragment that is no step's reactant has seldom had such a start.", "Of 161 random states and tops on covered faces, a search twice as long from another seed found one lower by over 0.1 eV for 29 (18%), by 1.12 eV at most, and only a higher one for 25. It found one for 1 of the 2 that had none.", "In 14 random cases with no spin in the narrower cells, VASP's r²SCAN+rVV10 gave the saddles' heights over their two ends within 0.008 eV of this program's on average (1.0% of their mean size), and 0.04 eV at worst."], "search": "The learned potential PET-MAD relaxed 56 starts, and then 32 changes to the lowest. The starts brought the free molecule down onto the layer or into a hole in it, or took its poses from the clean face, so a lower form may lie behind a barrier. Another learned potential relaxed the lowest again. DFT relaxed 4 of the proposed structures.", "reaction": "Ir(cod)Cp(g) → Ir(cod)(Cp)*", "its_energy_eV": {"covered": {"rev-vdW-DF2": -1.5, "r²SCAN+rVV10": -1.84, "optB88-vdW": -1.67, "RPBE": 0.21, "range": "2.05 eV, 157% of their mean size (0.34 eV without RPBE)", "signs": "differ, but only by RPBE's"}, "clean": {"rev-vdW-DF2": -1.22, "r²SCAN+rVV10": -1.56, "optB88-vdW": -1.28, "RPBE": 0.5}}, "rise_from_the_clean_face_eV": {"rev-vdW-DF2": -0.29, "r²SCAN+rVV10": -0.28, "optB88-vdW": -0.38, "RPBE": -0.29, "range": "0.10 eV, 32% of their mean size (0.10 eV without RPBE)", "signs": "agree"}, "in_rev-vdW-DF2": {"bonded": "C to 1 Ir", "bonded_on_the_clean_face": "C to 1 Ir", "bonds_to_the_slab_Å": {"C22–Ir(s)": [2.18]}, "own_bonds_Å": {"Ir1–C2": 2.14, "Ir1–C4": 2.13, "C2–C4": 1.43, "C4–C6": 1.52, "C6–C9": 1.54, "Ir1–C12": 2.13, "C9–C12": 1.52, "Ir1–C14": 2.15, "C12–C14": 1.43, "C14–C16": 1.52, "C2–C19": 1.51, "C16–C19": 1.54, "Ir1–C22": 2.28, "C22–H23": 1.17, "Ir1–C24": 2.22, "C22–C24": 1.49, "Ir1–C26": 2.33, "C24–C26": 1.41, "Ir1–C28": 2.32, "C26–C28": 1.43, "Ir1–C30": 2.21, "C22–C30": 1.49, "C28–C30": 1.42}, "bader_charge_e": 0.53, "bader_charges_e": {"Ir1": 0.56, "C2": -0.08, "C4": -0.09, "C6": 0.05, "C9": 0.05, "C12": -0.09, "C14": -0.09, "C16": 0.05, "C19": 0.06, "C22": -0.18, "C24": -0.11, "C26": -0.05, "C28": -0.05, "C30": -0.11}, "work_function_eV": {"the_layer_alone": 6.26, "with_it": 4.6}, "wavenumbers_cm-1": "24 29 43 52 62 79 126 156 164 171 209 245 254 283 311 317 385 392 397 484 493 517 544 587 606 682 690 703 776 797 799 808 819 824 826 835 866 888 892 898 910 961 962 977 978 994 996 1001 1047 1055 1060 1076 1094 1145 1153 1159 1169 1195 1218 1226 1258 1280 1286 1313 1315 1339 1346 1353 1391 1405 1412 1422 1432 1435 1443 1466 2345 2906 2907 2944 2956 2959 2977 2990 2998 3006 3009 3028 3031 3129 3140 3148 3156", "to_the_nearest_spectators_Å": ["H25–O(l) 2.27", "H31–O(l) 2.42", "H11–O(l) 2.43"], "structure_Å": "Ir1 0.00 0.00 4.21; C2 1.60 0.40 5.58; H3 2.31 -0.43 5.55; C4 1.65 1.32 4.49; H5 2.39 1.10 3.71; C6 1.27 2.79 4.61; H7 1.90 3.38 3.93; H8 1.50 3.15 5.63; C9 -0.21 3.03 4.26; H10 -0.62 3.90 4.82; H11 -0.30 3.29 3.20; C12 -1.08 1.81 4.51; H13 -2.00 1.79 3.91; C14 -1.08 1.07 5.73; H15 -2.00 0.52 5.97; C16 -0.24 1.48 6.94; H17 -0.80 1.27 7.86; H18 -0.08 2.57 6.91; C19 1.10 0.74 6.97; H20 0.98 -0.21 7.52; H21 1.87 1.32 7.51; C22 -0.27 -0.94 2.15; H23 -0.05 0.21 2.11; C24 -1.47 -1.17 3.01; H25 -2.46 -0.78 2.80; C26 -1.13 -2.03 4.08; H27 -1.83 -2.42 4.82; C28 0.27 -2.30 4.03; H29 0.83 -2.92 4.72; C30 0.82 -1.60 2.93; H31 1.87 -1.60 2.64; Ir(s) -0.34 -0.90 -0.02; O(l) -3.10 0.73 1.24; O(l) 3.82 -1.63 1.20; O(l) -1.72 3.09 1.23"}, "run_times": ["a search for a fragment's layers with the learned potential PET-MAD (179 atoms): 2,130 s on 16 vCPUs (AMD EPYC).", "anneals by molecular dynamics, and relaxations with a learned potential, and not DFT (162 atoms): 146 s on one shared H100.", "relaxations with a learned potential, and not DFT, 2 runs (162 to 193 atoms): 1 to 3 s each on one shared H100.", "rev-vdW-DF2 relaxation of a slab in our DFT code, 8 runs (162 to 193 atoms): 179 to 8,505 s each on 16 vCPUs (AMD EPYC, Intel Xeon).", "a run of our DFT code that needed more memory, 3 runs (162 to 193 atoms): 199 to 327 s each on 16 vCPUs (AMD EPYC).", "rev-vdW-DF2 single point on a slab in our DFT code, with a search for lower electronic states, 3 runs (162 to 193 atoms): 723 to 994 s each on 32 vCPUs (AMD EPYC, Intel Xeon).", "a search for a fragment's poses with the learned potential PET-MAD (181 atoms): 1,373 s on 16 vCPUs (AMD EPYC).", "a search for a fragment's poses among spectators with the learned potential PET-MAD (193 atoms): 1,019 s on 16 vCPUs (Intel Xeon).", "r²SCAN+rVV10 single point on a slab in our DFT code, with a search for lower electronic states, 2 runs (162 to 193 atoms): 968 to 1,947 s each on 16 vCPUs (AMD EPYC, Intel Xeon).", "optB88-vdW single point on a slab in our DFT code, with a search for lower electronic states, 2 runs (162 to 193 atoms): 267 to 288 s each on 16 vCPUs (AMD EPYC).", "RPBE single point on a slab in our DFT code, with a search for lower electronic states, 2 runs (162 to 193 atoms): 201 to 228 s each on 16 vCPUs (AMD EPYC).", "rev-vdW-DF2 single point on a slab in our DFT code, with a search for lower electronic states (162 atoms): 91 s on 16 vCPUs (AMD EPYC).", "rev-vdW-DF2 force constants of an adsorbate by finite differences in our DFT code, 6 runs (193 atoms): 1,887 to 6,291 s each on 16 vCPUs (AMD EPYC, Intel Xeon)."]}